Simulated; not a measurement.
{"formula": "ScRh6Sb4", "space_group": "P-6m2", "property": "electric field gradients and quadrupole couplings", "method": {"name": "r²SCAN", "program": "dft", "known_error": "In our tests on 74 crystals, 83 quadrupole couplings of various elements lay typically 10% from the measured ones, and within 25% four times in five, though small ones can be far off."}, "notes": ["The gradients are for atoms at rest. Vzz is the tensor's principal value of largest size. A coupling is the size of eQVzz/h, for the isotope's tabulated quadrupole moment Q (Stone, IAEA, INDC(NDS)-0833, 2021). A site's number counts its element's sites in the structure's order.", "Spin–orbit coupling is left out, which can move the gradients at and beside Sb. In our tests it moved some heavy elements' by next to nothing, and Bi's in Bi₂Se₃ by over half."], "caution": "Some of these results are doubtful; see the notes after them.", "structure": {"cell": {"a": 7.616, "c": 3.889}, "sites": [["Sc", "1a", 0, 0, 0], ["Rh", "3j", 0.5343, 0.4657, 0], ["Rh", "3k", 0.1959, 0.8041, 0.5], ["Sb", "1c", "1/3", "2/3", 0], ["Sb", "3k", 0.812, 0.188, 0.5]], "relaxed_in": "r²SCAN", "starting_structure": "a calculated one from the Alexandria database"}, "values": {"sites": {"Sc": {"Vzz_1e21_V_per_m2": -1.45, "asymmetry": 0.0, "isotope": "45Sc", "quadrupole_coupling_size_MHz": 7.73, "highest_NQR_line_MHz": 1.66}, "Rh1": {"Vzz_1e21_V_per_m2": -1.31, "asymmetry": 0.61}, "Rh2": {"Vzz_1e21_V_per_m2": -1.06, "asymmetry": 0.98}, "Sb1": {"Vzz_1e21_V_per_m2": -3.2, "asymmetry": 0.0, "Vzz_axis": "along c", "isotope": "121Sb", "quadrupole_coupling_size_MHz": 42.0, "highest_NQR_line_MHz": 12.6}, "Sb2": {"Vzz_1e21_V_per_m2": -12.6, "asymmetry": 0.86, "Vzz_axis": "at right angles to c", "isotope": "121Sb", "quadrupole_coupling_size_MHz": 165, "highest_NQR_line_MHz": 44.7}}}, "ground_state": {"method": "r²SCAN", "program": "dft", "energy_above_hull_meV_per_atom": 86, "magnetic_order": "none"}, "notes_on_the_results": {"notes": ["By Löwdin's projections, Sb1's p orbital along the axis of Vzz holds 1.12 electrons, and the two across it 1.09 each on average; Sb2's p orbital along the axis of Vzz holds 1.15 electrons, and the two across it 1.11 each on average. These counts move charge from anions to cations, so they compare only between sites with like neighbours, and to about 0.03 electron. In our tests an imbalance of under 0.2 electron followed the gradient poorly.", "At Sc, Rh1 and Rh2, a coarser mesh of k-points may change the gradient by up to a quarter, or by 0.04 × 10²¹ V/m² where it is small.", "Where the asymmetry is near 1, Vzz's sign and axis say little."]}, "run_times": {"this_property": ["r²SCAN single point with electric field gradients (11 atoms, 1,296 k-points): 29 s on 16 vCPUs (Intel Xeon).", "r²SCAN single point with electric field gradients (11 atoms, 637 k-points): 53 s on 4 vCPUs (Intel Xeon).", "r²SCAN single point (11 atoms, 637 k-points): 68 s on 4 vCPUs (Intel Xeon).", "Together these used 16 vCPU-minutes."]}}